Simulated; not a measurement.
{"formula": "CrNiSi", "space_group": "Pnma", "property": "dilute substitutional solute", "of": {"solute": "As"}, "method": {"name": "r²SCAN supercell, relaxed in a fixed cell and corrected for its strain", "program": "dft", "known_error": "In pure non-magnetic metals, plain r²SCAN missed 22 measured heats of solution by 0.13 eV on average and up to 0.5, 32 changes of volume by 0.6 Å³ and up to 3.8, with transition metals' the worst, and 18 bindings with a vacancy by 0.07 eV and up to 0.2, and all three heats at saturation were 0.3 to 0.7 eV too high; no compound was checked; no magnet was checked in this functional."}, "notes": ["One atom of As took the place of one of Si or Cr or Ni in an antiferromagnetic supercell of 72 atoms that repeats every 9.7 Å, and the atoms were relaxed in the fixed cell. Each of six unlike sites was calculated.", "The remaining notes are on the crystal's structure and ground state.", "r²SCAN can give a metal moments that are too large, or that the real one lacks, and can choose the wrong order.", "r²SCAN's large moments on Cr made several metals' volumes over 5% too large in our tests."], "caution": "The crystal's structure or ground state is in some doubt; see the notes after the results.", "values": {"replaces": "Si", "heat_of_solution_from_its_element_eV": -0.57, "chemical_potential_of_the_replaced_atom_for_that_heat_from_its_element_eV": -0.9, "heat_of_solution_at_saturation_eV": 0.24, "change_of_volume_Å3_per_solute_atom": 3.6}, "structure": {"cell": {"a": 5.879, "b": 3.684, "c": 6.808}, "sites": [["Cr", "4c", 0.0178, 0.25, 0.1774], ["Ni", "4c", 0.1541, 0.25, 0.5624], ["Si", "4c", 0.2741, 0.25, 0.8769]], "relaxed_in": "r²SCAN", "starting_structure": "a calculated one from the Materials Project"}, "ground_state": {"method": "r²SCAN", "program": "dft", "energy_above_hull_meV_per_atom": 0, "magnetic_order": "antiferromagnetic"}, "notes_on_the_results": {"notes": ["Its heat of solution on Si is −0.57 eV, counted from black As (space group Cmce, not its usual form), so dissolving it gives off heat. That is for the growth of the host that favours the solute most, with a chemical potential, counted from the element at 0 K, of −0.90 eV for Si, in equilibrium with elemental Cr and solid Cr₆Ni₁₆Si₇ from the Materials Project. The heat would be −0.41 eV on Si, 2.01 eV on Cr, 2.02 eV on Ni, 2.13 eV on Cr and 2.37 eV on Ni, in the growth that favours each. So those differences needn't be site preferences. The As prefers the site of Si to that of Cr by 2.91 eV where the host is grown poorest in Si, the site of Si to that of Cr by 1.92 eV where it is poorest in Cr, and the site of Si to that of Ni by 2.01 eV where it is poorest in Ni. At saturation the heat on Si is 0.24 eV, with chemical potentials, counted from the elements at 0 K, of −0.81 eV for As and −0.90 eV for Si, in equilibrium with elemental Cr, solid CrAs from the Materials Project and solid Cr₆Ni₁₆Si₇ from the Materials Project. The higher the heat at saturation, the less dissolves.", "With the As on Si, relaxing moves the nearest atoms: 4 Ni by 0.04 Å outwards; 5 Cr by 0.04 Å outwards on average. The As ends 0.03 Å off the site, and as nearest neighbours has 4 Ni at 2.29 to 2.34 Å and 5 Cr at 2.58 to 2.62 Å. By the cell's stress and the host's bulk modulus, each atom of As would swell the crystal by 3.6 Å³, or 29% of a mean atom's volume. The As has next to no moment.", "On Si the As would change the volume by +3.8 Å³, and has 4 Ni at 2.29 to 2.33 Å and 5 Cr at 2.54 to 2.65 Å. On Cr it would change the volume by +7.7 Å³, and has 5 Si at 2.42 to 2.85 Å, 6 Ni at 2.45 to 3.15 Å and 2 Cr at 2.76 Å. On Ni it would change the volume by +10.1 Å³, and has 4 Si at 2.41 to 2.53 Å and 6 Cr at 2.61 to 2.88 Å. On Cr it would change the volume by +7.5 Å³, and has 5 Si at 2.38 to 2.78 Å, 6 Ni at 2.54 to 3.17 Å and 2 Cr at 2.76 Å.", "No site between the atoms was calculated. Each cell was relaxed again after the As had been pushed 0.3 Å off its place, so that no symmetry could hold it. That gained no more than 0.02 eV. A lower form may still have been missed. Zero-point motion and the entropy of vibrations are left out.", "The remaining notes are on the crystal's structure and ground state.", "In its magnetic order, a distortion shifts atoms by up to 0.02 Å, which is averaged out in the structure that is given."]}, "run_times": {"this_property": ["Choice of a supercell: 2 s on 16 vCPUs (AMD EPYC).", "r²SCAN single point, 9 runs (spin-polarised): from 5.5 min (24 atoms, 525 k-points) to 27 min (72 atoms, 175 k-points) on 16 vCPUs, summing to 2.3 h.", "r²SCAN relaxation in a fixed cell, 18 runs (72 atoms, 3×3×3 k-mesh, spin-polarised): from 4.2 min to 7.7 min (both of those: 5 steps) on 16 vCPUs (Intel Xeon), summing to 1.7 h.", "Together these used 64 vCPU-hours.", "Its runs, timed or not, include those on the perfect crystal, but not any shared ones behind its elements' energies and its competing phases."]}}